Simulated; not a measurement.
{"formula": "KCN", "space_group": "Pmmn", "property": "the elastic constants, and the bulk, shear and Young's moduli", "method": {"name": "small strains, starting from the crystal as relaxed in r²SCAN+rVV10", "program": "our DFT code", "run_in": "r²SCAN+rVV10", "as_run": ["Our DFT code strained the relaxed crystal, in r²SCAN+rVV10."], "by_quantity": ["bulk modulus: r²SCAN+rVV10, Hill's mean", "elastic constant C₁₁, elastic constant C₁₂, elastic constant C₁₃, elastic constant C₃₃, elastic constant C₄₄, elastic constant C₆₆: r²SCAN+rVV10; in the model cell's axes, which needn't be the real crystal's"], "in_general": "The cell is strained slightly along each independent direction, its atoms are relaxed, and the elastic constants are read from the stresses, in the ground state's own method and magnetic order. The moduli are Hill's means for a dense polycrystal at 0 K. They say how a perfect crystal gives at first, and nothing of when it yields or breaks. Our DFT code, VASP or ABINIT gives the forces and stresses, and our own scripts fit the constants to them. Outside our DFT code they also relax the atoms, and they correct VASP's stress for its cutoff.", "caveats": ["At room temperature it is cubic, with its CN ions oriented at random. This is the ordered orthorhombic form that it takes when cold."]}, "notes": ["Our DFT code strained the relaxed crystal, in r²SCAN+rVV10."], "caution": "Some of these results are doubtful; see the notes after them.", "values": {"bulk_modulus_in_GPa": 19, "shear_modulus_in_GPa": 6, "Young's_modulus_in_GPa": 17}, "structure": {"origin_choice": 2, "cell": {"a": 4.142, "b": 6.008, "c": 5.285}, "sites": [["K", "2a", 0.25, 0.25, 0.2229], ["C", "2b", 0.25, 0.75, 0.3625], ["N", "2b", 0.25, 0.75, 0.1412]], "relaxed_in": "r²SCAN+rVV10", "starting_structure": "a calculated one from the Materials Cloud three-dimensional crystals database, as copied in the data set Massive Atomic Diversity"}, "notes_on_the_results": {"notes": ["Elastic constants in GPa (atoms relaxed under strains of about 1%, x along a and y in the plane of a and b): C₁₁ = 29.6, C₁₂ = 3.3, C₁₃ = 23.4, C₂₂ = 41.4, C₂₃ = 5.0, C₃₃ = 43.6, C₄₄ = 3.4, C₅₅ = 3.0, C₆₆ = 4.1.", "A polycrystal, by Hill's mean: bulk modulus 19.1 GPa, shear modulus 6.1 GPa, Young's modulus 16.6 GPa, Poisson's ratio 0.36. The crystal is so anisotropic that the mean is only a rough guide, since Reuss's and Voigt's bounds put the shear modulus between 4.6 and 7.6 GPa."]}, "run_times": {"this_calculation": ["Our DFT code, r²SCAN+rVV10 relaxation in a fixed cell for the elastic constants, 6 runs (6 atoms, 144 k-points): from 10 s to 36 s (both of those: 4 steps) on 16 vCPUs, summing to 1.7 min.", "Our DFT code, r²SCAN+rVV10 relaxation in a fixed cell for the elastic constants (6 atoms, 144 k-points, 1 step): 10 s on 4 vCPUs (AMD EPYC).", "Together these used 28 vCPU-minutes."]}}